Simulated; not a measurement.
{"formula": "Tl4PaS4", "space_group": "C2/m", "property": "relaxed structure and formation energy", "method": {"name": "r²SCAN+rVV10", "program": "dft", "known_error": "On compounds of Pa to Cm in our tests, with or without rVV10, it missed over 50 measured formation enthalpies by 0.07 to 0.08 eV per atom and 147 volumes by 2.2% on average. Its competing phases and elements may have used any of our builds. Put on one zero, their energies agreed within 0.13 meV per atom in nine of ten, but about one magnetic run in fifty ended in another state."}, "notes": ["A learned potential took the relaxation's first steps, and DFT finished it. No distortion of lower symmetry was looked for, except any that an order of spins or orbitals brings, so the crystal may be unstable against one.", "The values with spin–orbit coupling rest on a further run, with no atom moved and the spins started along c. All the others leave it out. With Pa to Cm we haven't tested the coupling's effect on the formation energy against measurement, and it can differ much between functionals and between programs.", "The hull is built from a list of measured and predicted phases of these elements, in the same method. Most of those were relaxed by a learned potential and then loosely by DFT, which in a few left the potential's cell as it was.", "In our tests the cohesive energies of Th to Cm missed by up to 1 eV per atom.", "Without spin–orbit coupling, which lowers free atoms of Tl, Pb, Bi and Po, the cohesive energy is too high.", "A label such as Tl1 counts that element's sites, in the structure's order.", "The formation energy is relative to hcp Tl, tetragonal Pa and orthorhombic S₈.", "Our list of phases has no other structure of this formula, so none was compared.", "Few compounds of Pa have been made, so a missing competing phase is likelier than usual.", "A partly filled 5f shell has several states in r²SCAN, and a calculation can end in one that is up to 0.1 eV per atom above the lowest, with another gap and another ranking of the magnetic orders.", "The moments on protactinium are the spins alone, without the orbital moment, which opposes the spin and is usually as large or larger. The real moments on protactinium, and their order, may be quite different, or they may vanish.", "Protactinium has no stable isotope, so this crystal is radioactive.", "Its gap is called direct or indirect in the zone of the magnetic cell, which is twice as large as the crystal's primitive cell and folds its bands. r²SCAN puts the filled 5f levels of protactinium too high and the empty ones too low, so the real gap may be much wider than r²SCAN's.", "Its two gaps alone don't show whether spin–orbit coupling has inverted the bands.", "With spin–orbit coupling a gap in r²SCAN+rVV10 is usually too narrow, unless the bands are inverted, so it needn't be nearer the real one than the gap without.", "r²SCAN+rVV10 can choose the wrong magnetic order, or give one to a crystal that really has none."], "caution": "Some of these results are doubtful; see the notes after them.", "structure": {"cell": {"a": 13.788, "b": 4.124, "c": 10.422, "beta": 121.49}, "sites": [["Tl", "4i", 0.1892, 0, 0.7595], ["Tl", "4i", 0.4178, 0, 0.6011], ["Pa", "2a", 0, 0, 0], ["S", "4i", 0.1713, 0, 0.2926], ["S", "4i", 0.394, 0, 0.0563]], "relaxed_in": "r²SCAN+rVV10", "before_relaxation": {"source": "a guess, made by putting other elements into another crystal's structure, and relaxing or resizing it with learned potentials", "space_group": "C2/m", "cell": {"a": 14.426, "b": 4.132, "c": 10.706, "beta": 121.69}, "sites": [["Tl", "4i", 0.199, 0, 0.77], ["Tl", "4i", 0.4136, 0, 0.6072], ["Pa", "2a", 0, 0, 0], ["S", "4i", 0.1694, 0, 0.2835], ["S", "4i", 0.4027, 0, 0.0605]]}}, "values": {"formation_energy_eV_per_atom": -0.97, "energy_above_hull_meV_per_atom": 0, "cohesive_energy_eV_per_atom": 4.15, "band_gap_eV": 0.35, "gap_is_direct": false, "least_direct_gap_eV": 0.41, "density_g_per_cm3": 7.73, "volume_Å3_per_atom": 28.08, "magnetic_order": "antiferromagnetic", "kind_of_order_is_decided_in_this_method": true, "net_moment_μB_per_formula_unit": 0.0, "formation_energy_with_spin_orbit_eV_per_atom": -0.912, "band_gap_with_spin_orbit_eV": 0.16, "dimensions_of_bonding": 2, "is_polar": false, "nearest_neighbours_Å": {"Pa–S": 2.71, "Tl–S": 2.9}, "neighbours": {"Tl1": "5 S (1 at 2.90, 2 at 3.06 and 2 at 3.40 Å)", "Tl2": "4 S (2 at 2.90, 1 at 3.13 and 1 at 3.24 Å) [TlS₄, all to one side, with angles of 80, 87, 91 and 161°]", "Pa": "6 S (2 at 2.71 and 4 at 2.76 Å) [PaS₆ octahedron, angles 83 to 97°]", "S1": "1 Pa at 2.71 Å and 5 Tl (2 at 2.90, 2 at 3.06 and 1 at 3.24 Å)", "S2": "2 Pa at 2.76 Å and 4 Tl (1 at 2.90, 1 at 3.13 and 2 at 3.40 Å)"}, "shortest_distances_of_other_pairs_Å": {"Tl–Tl": 3.81}, "lowest_mixture_of_other_formulas": [{"formula": "Tl2S", "space_group": "P3", "share_of_atoms": 0.5, "formation_energy_eV_per_atom": -0.418, "structure_is_from": "the Materials Project"}, {"formula": "Tl2Pa2S5", "space_group": "Cmce", "share_of_atoms": 0.5, "formation_energy_eV_per_atom": -1.439, "structure_is_from": "Alexandria"}], "energy_above_that_mixture_meV_per_atom": -41}, "notes_on_the_results": {"notes": ["Through its 5 S, Tl1 shares edges with 5 Tl and 3 Pa, and corners with 7 Tl (Tl–S–Tl 71 to 169°) and 2 Pa. Through its 4 S, Tl2 shares edges with 3 Tl and 2 Pa, and corners with 9 Tl (Tl–S–Tl 71 to 169°) and 1 Pa. Through its 6 S, Pa shares edges with 10 Tl and 2 Pa, and corners with 6 Tl.", "The strongest bonds, judged by their lengths, form layers, and the shortest contact between those is Tl–S at 3.40 Å.", "Against the structure on which the magnetic orders were first compared, the lowest one's relaxation strains the crystal by up to 2.9% and shifts atoms by up to 0.04 Å."]}, "run_times": {"relaxation_and_ground_state": ["The learned potential PET-MAD, first guess at the structure, which DFT may not use (9 atoms): 15 s on 4 vCPUs (Intel Xeon).", "r²SCAN+rVV10 single point, 2 runs (9 atoms): 15 s (144 k-points, light settings) and 20 s (48 k-points, spin-polarised) on 4 vCPUs (Intel Xeon).", "r²SCAN+rVV10 single point, 6 runs (spin-polarised, light settings): from 14 s (18 atoms, 80 k-points) to 28 s (18 atoms, 72 k-points) on 16 vCPUs (Intel Xeon), summing to 1.9 min.", "r²SCAN+rVV10 relaxation, 4 runs (spin-polarised): from 46 s (9 atoms, 400 k-points, 4 steps) to 1.8 min (18 atoms, 48 k-points, 8 steps) on 16 vCPUs (Intel Xeon), summing to 4.8 min.", "r²SCAN+rVV10 single point with band energies, 4 runs (18 atoms, spin-polarised): from 36 s (30 k-points, bands at 15 k-points) to 2.0 min (80 k-points, bands at 155 k-points) on 16 vCPUs (Intel Xeon), summing to 4.9 min.", "r²SCAN+rVV10+SOC single point with band energies, 2 runs (18 atoms, 30 k-points): 57 s (with a search for the band edges over many further k-points) and 92 s (bands at 15 k-points) on 16 vCPUs (Intel Xeon).", "Together these used 3.8 vCPU-hours."]}}